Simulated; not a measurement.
{"formula": "SrHfF6", "space_group": "P2_1/c", "property": "effective masses", "method": {"name": "r²SCAN without spin–orbit coupling or phonons, as the bare bands' conductivity masses, averaged over each edge's carriers at 300 K", "program": "The DFT code and BoltzTraP2 26.3.1", "known_error": "We have no test on bands as narrow as its holes', whose masses depend strongly on the functional, and whose real carriers often hop as small polarons, while in our tests the electrons' masses of 12 semiconductors were 8% off HSE06's."}, "notes": ["A carrier's mass is the harmonic mean over directions.", "The distance to the next band is the least at one k-point, among the states within 0.1 eV of the edge.", "A density-of-states mass gives the effective density of states at 300 K, and can lie under the conductivity mass where a band isn't parabolic.", "Values are capped at 50 mₑ. A heavier mass is only rough, and the interpolation's noise can make it far too light.", "Coordinates of k are in the reciprocal axes of the conventional cell.", "The remaining notes are on the crystal's structure and ground state.", "A real form can lie above another if it is made at high pressure or temperature. DFT can also misrank two forms, as r²SCAN puts rutile above anatase, and hcp Co above bcc.", "The gap of a halide in r²SCAN is typically 25 to 35% too narrow, by our tests."], "structure": {"cell": {"a": 5.983, "b": 6.031, "c": 14.378, "beta": 99.05}, "sites": [["Sr", "4e", 0.1498, 0.0975, 0.1384], ["Hf", "4e", 0.3248, 0.1363, 0.4021], ["F", "4e", 0.1031, 0.6041, 0.911], ["F", "4e", 0.1079, 0.2115, 0.7935], ["F", "4e", 0.1347, 0.1383, 0.9619], ["F", "4e", 0.405, 0.4988, 0.7836], ["F", "4e", 0.4127, 0.1067, 0.5534], ["F", "4e", 0.4281, 0.644, 0.5916]], "relaxed_in": "r²SCAN", "starting_structure": "a measured one from the Crystallography Open Database"}, "values": {"electron_mass_mₑ": 1.3, "electron_masses_by_direction_mₑ": {"at 14° from the normal to the bc plane": 1.2, "along b": 1.3, "at 14° from c": 1.4}, "electron_density_of_states_mass_mₑ": 0.98, "effective_density_of_conduction_states_at_300_K_per_cm3": 2.4e+19, "conduction_bottom_at": "Γ", "distance_to_the_next_conduction_band_eV": 0.06, "hole_mass_mₑ": "over 50", "hole_masses_by_direction_mₑ": {"along b": "over 50", "at 2° from a": "over 50", "at 2° from the normal to the ab plane": "over 50"}, "hole_density_of_states_mass_mₑ": 34, "effective_density_of_valence_states_at_300_K_per_cm3": 5e+21, "valence_top_at": "zone-boundary point k = (0.5, 0, 0)", "distance_to_the_next_valence_band_eV": 0.0}, "ground_state": {"method": "r²SCAN", "program": "dft", "energy_above_hull_meV_per_atom": 15, "magnetic_order": "none"}, "notes_on_the_results": {"notes": ["Holes, whose edge lies at the zone-boundary point k = (0.5, 0, 0): 100 mₑ along b, 130 at 2° from a and 460 at 2° from the normal to the ab plane, with a harmonic mean of 150. Their density-of-states mass, with all bands and valleys, is 34.3 mₑ. At the edge's own wavevector, the next band lies 0.01 eV lower. Among the states within 0.1 eV of the edge, that vertical distance falls to zero.", "The remaining notes are on the crystal's structure and ground state.", "The crystal lies 15 meV per atom above another structure of this formula, one from OQMD in space group Cmme."]}, "run_times": {"this_property": ["r²SCAN single point with band energies, 5 runs (32 atoms, 24 k-points): from 20 s (bands at 38 k-points) to 58 s (bands at 320 k-points) on 16 vCPUs (AMD EPYC), summing to 3.5 min.", "r²SCAN single point with band energies (32 atoms, 24 k-points, bands at 1 k-point): 22 s on 4 vCPUs (AMD EPYC).", "BoltzTraP2, band interpolation and Boltzmann transport (32 atoms, 24 bands, 227 irreducible k-points): 8 s on 4 vCPUs (AMD EPYC).", "Together these used 58 vCPU-minutes."]}}